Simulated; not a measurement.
{"formula": "CdSe", "space_group": "F-43m", "property": "Pockels effect", "method": {"name": "r²SCAN perturbation theory for χ⁽²⁾, the Raman tensors and the Born charges, and r²SCAN+rVV10 finite displacements for the vibrations at Γ, in a clamped cell at 0 K and at low optical frequency", "program": "The DFT code, with our own scripts for combining those by Veithen, Gonze and Ghosez's formula", "known_error": "In our tests on three crystals whose gaps in r²SCAN are under 1.5 eV, CdSe's r was 0.9 times the measured one, GaAs's 1.4 times, and CuCl's had the wrong sign."}, "notes": ["r is in Voigt's notation, with x, y and z along a, b and c. Symmetry gives the entries that aren't listed, and all change sign in the inverted crystal.", "Each largest value is over all polarisations of the light and directions of the field. The field's sense, which isn't given, is the one that makes r positive, and its parts' signs follow that.", "A field E changes the refractive index n by −n³rE/2.", "A direction in square brackets is a lattice vector's."], "caution": "The crystal's structure or ground state is in some doubt; see the notes after the results.", "structure": {"cell": {"a": 6.102}, "sites": [["Cd", "4a", 0, 0, 0], ["Se", "4c", 0.25, 0.25, 0.25]], "relaxed_in": "r²SCAN+rVV10", "starting_structure": "a calculated one from the Materials Project"}, "values": {"largest_r_pm_per_V": 4.65, "largest_n3r_pm_per_V": 77.6, "largest_n3r_over_the_permittivity_along_the_field_pm_per_V": 7.86, "of_the_largest_r": {"light_polarised": "along [111]", "field": "along [111]", "electrons_part_pm_per_V": 3.78, "ions_part_pm_per_V": 0.87, "clamped_permittivity_along_the_field": 9.87, "vibrations_that_give_most": [{"frequency_cm-1": 168, "part_pm_per_V": 0.87, "kinetic_energy": "59% on Se and 41% on Cd"}]}, "r_pm_per_V": {"r41": -4.03}, "electrons_parts_pm_per_V": {"r41": -3.27}, "ions_parts_pm_per_V": {"r41": -0.75}, "refractive_index": 2.556}, "measured": ["Measured on CdSe (P63mc): refractive index 2.5 (infrared transparency range).", "Measured on CdSe (P63mc): refractive index 2.49.", "Measured on CdSe (phase not stated): refractive index 2.55 (below the gap)."], "ground_state": {"method": "r²SCAN+rVV10", "program": "dft", "energy_above_hull_meV_per_atom": 0, "magnetic_order": "none"}, "notes_on_the_results": {"notes": ["The electrons' response keeps r²SCAN's own gap, which is about 1.1 eV on its k-mesh, though a mesh can miss the band edges. The cell is clamped, as above its acoustic resonances, so the part that a piezoelectric strain adds is left out.", "The product n³r is largest for about the same light and field as r.", "The ratio of n³r to the clamped permittivity along the field is largest for about the same light and field as r.", "The remaining notes are on the crystal's structure and ground state.", "At its size, the gap in r²SCAN+rVV10 is typically 20 to 40% too narrow, by our tests, and can be under half the real one."]}, "run_times": {"this_property": ["r²SCAN DFPT Raman tensors and χ⁽²⁾ with their ground state (2 atoms, 6×6×6 k-mesh, 8×8×8 k-mesh for the field's response in a reduced basis): 42 s on 16 vCPUs (AMD EPYC).", "r²SCAN+rVV10 finite-difference Γ-point phonons with their ground state (2 atoms, 7×7×7 k-mesh): 15 s on 4 vCPUs (Intel Xeon 6975P-C).", "r²SCAN DFPT permittivity and Born charges with their ground state (2 atoms, 7×7×7 k-mesh, 10×10×10 k-mesh for the field's response in a reduced basis): 47 s on 4 vCPUs (AMD EPYC).", "Together these used 15 vCPU-minutes."]}}